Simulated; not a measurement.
{"material": "amorphous SiO₂/largely crystalline HfO₂ with an oxide layer of 50% Ge and 50% Zr", "family": "dipole layers between amorphous silica and largely crystalline hafnia", "design": {"dopant": "Ge", "codopant": "Zr", "share": 50}, "added_cations_1e14_per_cm2": {"Ge": 3.63, "Zr": 3.63}, "method": "Learned potentials made this structure. NEP89 quenched the two films, and PET-MAD relaxed them, and then, with every mass set to 25 u, melted the middle of the stack at 5000 K, held it at 3200 K for 4.5 ps, cooled it to 1400 K in 9 ps and then to 100 K, and relaxed it. r²SCAN at 500 eV (PAW, Γ point, dipole correction) then relaxed it for up to 12 steps, towards 0.12 eV/Å. Atoms tagged 0 stayed where the potentials put them, and those tagged 2 moved as one body. The undoped stacks' and crystalline oxides' values were calculated beforehand in the DFT code, with the same PAW files. A threshold shift is the vacuum step of a blank, which is the same stack with a layer of HfO₂, less this stack's.", "check_against_measurements": "This method missed its check: for six elements, differences between mean shifts were 0.32 V off, where 0.25 was allowed and predicting no change gives 0.44. That supports a large change's direction, and not its size. The other quantities are unchecked. No measured shift was compared for Ge. No measured shift was compared for Zr.", "limits": "There is no silicon channel, gate metal or fixed charge, and the layer was put at the interface by hand. The potentials have no explicit long-range electrostatics. PET-MAD's energies favour large dipoles more than r²SCAN's do, so it probably exaggerates differences between layers. The slab's free faces can set its gap. The melt's height is fixed by an assumed volume for each oxide, which the added thickness mostly repeats.", "note": "This is one small glass. Its step scatters from glass to glass by 0.6 to 1.2 V, depending on the layer, so only the mean of many is a prediction. A state's shares are as the DFT code divides it among the atoms, and another division would give other shares.", "zero_of_the_shifts": "The blank only adds HfO₂ to HfO₂, which should shift nothing, yet its vacuum step lies 0.26 ± 0.05 V from that of the stack with no layer, for an unknown cause. So the zero of these shifts is unsure by about that much, and those from the blank were mostly more negative than the measured ones. This layer's mean shift is negative from the blank and positive from the stack with no layer, so the calculation doesn't show which way it moves a threshold.", "threshold_shift_of_all_cells_V": {"mean": -0.046, "standard_error": 0.062, "cells": 127, "mean_from_the_stack_with_no_layer": 0.218}, "r2SCAN": {"vacuum_step_hafnia_less_silica_eV": -1.555, "slab_gap_eV": 3.822, "highest_filled_state_shares": {"O": 0.95, "Si": 0.01, "Hf": 0.02, "Ge": 0.0, "Zr": 0.01}, "lowest_empty_state_shares": {"O": 0.43, "Si": 0.0, "Hf": 0.49, "Ge": 0.03, "Zr": 0.06}, "threshold_shift_V": -0.071, "largest_force_left_eV_per_angstrom": 0.089, "dopants": {"Ge": {"effective_coordination_number": 4.18, "oxygen_bond_angstrom": 1.778, "share_of_its_oxygens_on_Si": 0.24, "share_of_its_oxygens_on_Hf": 0.76}, "Zr": {"effective_coordination_number": 5.15, "oxygen_bond_angstrom": 2.069, "share_of_its_oxygens_on_Si": 0.29, "share_of_its_oxygens_on_Hf": 0.71}}, "Si_O_Si_bridges": 40, "oxygens_on_one_Si": 16, "O_O_bonds": 0}, "structure_from_the_learned_potentials": {"cell_angstrom": [10.5, 10.5, 29.0], "elements": "O Si O O O O O O O O O O O Si Si Si O O Si Si O O O O Si Si O Si Si O Si O Si O O O O Si O Si Si O O O Si O O O O O Si O O O O O O O Si O Si O Si O O Si Si Si Si O O O O Hf O O O Hf O O O Hf O O Hf O O Hf Hf O O Hf O O O O Hf O O O O Hf Hf O Hf O Hf Hf O Hf O O O Hf O O Hf O O Hf O O O Hf Hf O Hf O O O O Hf Hf O O Hf O O O O O Hf O O Ge O Zr O O O O O O Ge O Ge O O O Zr O O O Ge O Zr O Zr", "tags": "100110001110111100110010000011100110110001111101011010011110000111001100121121222111221122211111122121222221211212221121221121112212211221112221111111111111111111111111", "positions_angstrom": [[8.609, 0.326, 11.24], [8.002, 7.991, 5.981], [7.133, 3.147, 7.352], [8.024, 6.481, 9.397], [0.201, 2.927, 10.454], [8.863, 3.274, 5.444], [6.727, 7.056, 5.594], [1.797, 2.548, 8.431], [1.156, 9.105, 17.449], [6.512, 4.935, 15.795], [3.288, 5.61, 10.879], [3.029, 1.208, 6.517], [1.174, 7.005, 10.478], [4.346, 8.65, 12.144], [10.2, 2.868, 12.008], [9.422, 6.955, 15.963], [7.755, 9.486, 5.319], [6.931, 1.698, 5.095], [4.796, 5.692, 11.458], [1.239, 7.985, 11.805], [6.109, 5.636, 7.727], [7.339, 0.576, 7.455], [0.231, 0.498, 9.574], [2.779, 5.827, 8.332], [5.842, 5.8, 6.14], [6.678, 1.872, 8.222], [9.803, 2.257, 7.9], [6.895, 0.259, 5.896], [4.556, 8.831, 9.34], [10.343, 8.224, 15.458], [1.183, 9.037, 15.821], [10.271, 7.116, 8.112], [10.006, 3.238, 6.581], [0.648, 7.13, 13.011], [6.304, 1.376, 12.266], [5.298, 10.439, 5.899], [5.83, 5.454, 10.259], [7.601, 1.61, 11.312], [10.113, 4.796, 7.027], [2.876, 5.554, 6.733], [8.895, 7.682, 8.77], [7.104, 1.956, 9.779], [8.569, 2.781, 11.932], [4.793, 9.51, 10.815], [9.869, 10.049, 10.585], [0.268, 1.518, 12.784], [8.03, 8.326, 7.565], [5.088, 4.546, 12.538], [1.516, 6.285, 6.148], [2.758, 8.399, 12.22], [3.921, 10.339, 18.454], [4.183, 9.732, 8.064], [4.897, 9.449, 13.491], [0.881, 2.665, 5.932], [4.234, 6.1, 6.009], [9.204, 8.81, 9.826], [4.256, 0.539, 15.474], [3.247, 7.957, 9.542], [2.556, 6.535, 9.761], [3.01, 3.944, 6.539], [10.464, 6.344, 6.688], [6.355, 4.455, 5.324], [4.367, 0.51, 7.102], [0.325, 4.103, 12.801], [4.955, 6.451, 17.726], [6.44, 6.372, 9.106], [2.219, 2.569, 6.851], [7.271, 3.165, 5.739], [0.387, 2.05, 9.113], [5.811, 7.865, 9.063], [9.401, 7.14, 5.682], [5.075, 1.674, 8.005], [7.474, 2.055, 20.21], [9.067, 10.184, 23.477], [2.75, 2.346, 14.314], [0.063, 2.245, 20.252], [5.566, 8.72, 22.084], [9.343, 0.461, 19.771], [2.067, 0.943, 21.897], [2.067, 3.468, 22.086], [7.317, 0.977, 23.853], [3.235, 6.35, 16.45], [5.378, 2.789, 14.75], [9.518, 3.752, 17.644], [7.316, 7.602, 22.374], [3.815, 6.228, 23.845], [2.604, 8.221, 15.463], [1.945, 1.46, 19.758], [2.067, 10.185, 23.478], [3.818, 9.036, 23.905], [9.065, 0.937, 21.894], [5.822, 6.322, 19.65], [0.651, 10.226, 19.851], [5.008, 2.496, 17.431], [9.834, 6.628, 17.561], [6.198, 8.936, 16.703], [8.937, 6.724, 19.536], [3.817, 0.978, 23.849], [2.067, 8.718, 22.086], [9.805, 1.147, 17.943], [5.567, 6.194, 21.892], [3.292, 2.392, 16.297], [3.816, 2.353, 22.378], [9.066, 3.463, 22.089], [5.567, 4.937, 23.474], [7.314, 3.787, 23.904], [3.815, 7.604, 22.375], [6.88, 2.896, 16.271], [7.316, 9.036, 23.9], [2.826, 5.285, 20.052], [3.821, 7.152, 20.227], [0.318, 3.784, 23.904], [7.261, 7.623, 20.347], [5.568, 10.186, 23.477], [9.068, 8.715, 22.086], [0.314, 6.226, 23.854], [4.55, 9.063, 15.55], [5.057, 6.971, 15.332], [9.07, 6.187, 21.893], [1.758, 8.513, 19.209], [2.061, 6.192, 21.895], [3.817, 3.787, 23.903], [1.981, 3.76, 18.998], [0.681, 4.846, 17.793], [0.316, 7.598, 22.379], [7.32, 6.528, 18.175], [5.555, 2.635, 19.315], [3.792, 9.036, 17.551], [0.317, 9.034, 23.905], [7.316, 6.228, 23.845], [7.084, 3.503, 18.196], [2.066, 4.936, 23.477], [7.316, 2.35, 22.379], [3.098, 10.005, 19.806], [1.264, 10.473, 14.996], [0.317, 2.35, 22.378], [5.566, 3.47, 22.083], [7.216, 0.977, 16.752], [2.897, 1.059, 17.913], [3.762, 2.169, 20.275], [5.569, 0.944, 21.896], [9.067, 4.935, 23.477], [0.314, 0.975, 23.849], [5.456, 0.305, 18.782], [1.711, 1.05, 13.614], [8.764, 2.552, 15.449], [8.69, 3.644, 19.548], [0.407, 9.37, 11.633], [7.872, 7.336, 15.748], [1.4, 5.663, 16.137], [3.032, 0.632, 12.54], [4.673, 4.553, 19.734], [2.155, 6.389, 18.455], [6.487, 6.599, 16.59], [1.157, 2.86, 16.522], [9.967, 2.311, 16.655], [3.71, 4.375, 16.278], [7.52, 5.076, 20.167], [8.078, 9.7, 18.888], [4.724, 1.184, 13.478], [5.057, 7.178, 12.109], [10.18, 5.098, 19.648], [9.71, 5.68, 15.026], [6.854, 10.152, 17.748], [3.052, 5.713, 14.261], [0.941, 5.51, 14.03], [0.22, 7.666, 20.186], [4.855, 4.832, 14.469]]}, "structure_after_r2SCAN": {"cell_angstrom": [10.5, 10.5, 29.0], "elements": "O Si O O O O O O O O O O O Si Si Si O O Si Si O O O O Si Si O Si Si O Si O Si O O O O Si O Si Si O O O Si O O O O O Si O O O O O O O Si O Si O Si O O Si Si Si Si O O O O Hf O O O Hf O O O Hf O O Hf O O Hf Hf O O Hf O O O O Hf O O O O Hf Hf O Hf O Hf Hf O Hf O O O Hf O O Hf O O Hf O O O Hf Hf O Hf O O O O Hf Hf O O Hf O O O O O Hf O O Ge O Zr O O O O O O Ge O Ge O O O Zr O O O Ge O Zr O Zr", "tags": "100110001110111100110010000011100110110001111101011010011110000111001100121121222111221122211111122121222221211212221121221121112212211221112221111111111111111111111111", "positions_angstrom": [[8.556, 0.343, 11.231], [8.002, 7.991, 5.981], [7.133, 3.147, 7.352], [8.019, 6.489, 9.405], [0.144, 2.993, 10.417], [8.863, 3.274, 5.444], [6.727, 7.056, 5.594], [1.797, 2.548, 8.431], [0.978, 9.274, 17.378], [6.363, 5.062, 15.781], [3.243, 5.632, 10.867], [3.029, 1.208, 6.517], [1.15, 7.056, 10.461], [4.302, 8.687, 12.144], [10.114, 2.938, 11.96], [9.278, 7.087, 15.907], [7.755, 9.486, 5.319], [6.931, 1.698, 5.095], [4.748, 5.721, 11.445], [1.199, 8.031, 11.79], [6.109, 5.636, 7.727], [7.339, 0.576, 7.455], [0.211, 0.535, 9.598], [2.779, 5.827, 8.332], [5.842, 5.8, 6.14], [6.678, 1.872, 8.222], [9.803, 2.257, 7.9], [6.895, 0.259, 5.896], [4.551, 8.835, 9.339], [10.202, 8.346, 15.376], [1.038, 9.155, 15.755], [10.271, 7.116, 8.112], [10.006, 3.238, 6.581], [0.568, 7.195, 12.989], [6.248, 1.411, 12.267], [5.298, 10.439, 5.899], [5.802, 5.483, 10.265], [7.548, 1.629, 11.312], [10.113, 4.796, 7.027], [2.876, 5.554, 6.733], [8.895, 7.682, 8.77], [7.068, 1.966, 9.779], [8.488, 2.831, 11.899], [4.764, 9.527, 10.811], [9.829, 10.081, 10.583], [0.176, 1.583, 12.718], [8.03, 8.326, 7.565], [4.998, 4.572, 12.531], [1.516, 6.285, 6.148], [2.713, 8.448, 12.214], [3.77, 10.491, 18.422], [4.183, 9.732, 8.064], [4.811, 9.524, 13.478], [0.881, 2.665, 5.932], [4.234, 6.1, 6.009], [9.202, 8.83, 9.809], [4.114, 0.653, 15.428], [3.241, 7.965, 9.531], [2.524, 6.558, 9.746], [3.01, 3.944, 6.539], [10.464, 6.344, 6.688], [6.355, 4.455, 5.324], [4.367, 0.51, 7.102], [0.211, 4.176, 12.764], [4.805, 6.585, 17.703], [6.435, 6.382, 9.106], [2.219, 2.569, 6.851], [7.271, 3.165, 5.739], [0.379, 2.075, 9.113], [5.813, 7.878, 9.071], [9.401, 7.14, 5.682], [5.075, 1.674, 8.005], [7.34, 2.21, 20.196], [8.927, 10.357, 23.445], [2.591, 2.462, 14.279], [-0.082, 2.422, 20.222], [5.427, 8.893, 22.052], [9.163, 0.633, 19.754], [1.927, 1.116, 21.865], [1.928, 3.641, 22.053], [7.178, 1.15, 23.821], [3.098, 6.482, 16.44], [5.193, 2.91, 14.738], [9.362, 3.986, 17.568], [7.176, 7.775, 22.341], [3.676, 6.401, 23.812], [2.462, 8.337, 15.435], [1.803, 1.644, 19.72], [1.928, 10.358, 23.446], [3.678, 9.209, 23.872], [8.925, 1.11, 21.862], [5.694, 6.47, 19.614], [0.49, 10.424, 19.757], [4.842, 2.657, 17.415], [9.7, 6.805, 17.511], [6.028, 9.009, 16.7], [8.796, 6.879, 19.481], [3.678, 1.151, 23.816], [1.928, 8.891, 22.054], [9.486, 1.428, 17.959], [5.428, 6.367, 21.86], [3.151, 2.53, 16.25], [3.677, 2.526, 22.346], [8.927, 3.636, 22.056], [5.427, 5.11, 23.442], [7.174, 3.96, 23.871], [3.676, 7.777, 22.343], [6.709, 3.014, 16.221], [7.176, 9.209, 23.868], [2.693, 5.458, 20.022], [3.694, 7.299, 20.199], [0.179, 3.958, 23.871], [7.126, 7.776, 20.31], [5.428, 10.359, 23.445], [8.929, 8.888, 22.053], [0.175, 6.399, 23.821], [4.391, 9.187, 15.523], [4.902, 7.084, 15.304], [8.931, 6.36, 21.86], [1.584, 8.704, 19.142], [1.922, 6.365, 21.862], [3.678, 3.96, 23.871], [1.85, 3.929, 18.966], [0.542, 5.021, 17.766], [0.177, 7.771, 22.346], [7.179, 6.663, 18.134], [5.418, 2.785, 19.287], [3.621, 9.188, 17.521], [0.178, 9.207, 23.873], [7.177, 6.402, 23.813], [6.968, 3.561, 18.15], [1.927, 5.109, 23.444], [7.176, 2.523, 22.347], [2.945, 10.168, 19.774], [1.141, 10.574, 14.924], [0.178, 2.523, 22.345], [5.427, 3.643, 22.051], [6.965, 1.057, 16.583], [2.75, 1.212, 17.879], [3.625, 2.329, 20.244], [5.43, 1.117, 21.864], [8.927, 5.108, 23.445], [0.175, 1.148, 23.817], [5.311, 0.452, 18.726], [1.611, 1.147, 13.565], [8.593, 2.703, 15.408], [8.57, 3.783, 19.488], [0.374, 9.42, 11.633], [7.728, 7.459, 15.691], [1.272, 5.804, 16.104], [2.952, 0.718, 12.519], [4.531, 4.71, 19.702], [2.011, 6.557, 18.427], [6.341, 6.744, 16.552], [0.999, 2.986, 16.51], [9.789, 2.514, 16.622], [3.56, 4.509, 16.224], [7.388, 5.21, 20.106], [7.923, 9.874, 18.829], [4.629, 1.291, 13.445], [4.996, 7.202, 12.125], [10.039, 5.262, 19.61], [9.583, 5.79, 15.0], [6.699, 10.284, 17.673], [2.919, 5.831, 14.203], [0.815, 5.576, 14.009], [0.068, 7.847, 20.143], [4.713, 4.983, 14.434]]}, "run_times": ["melt and quench of 2 cells with the learned potential PET-MAD, 64 runs (168 atoms): 2,109 to 6,136 s each on 4 vCPUs (AMD EPYC, Intel Xeon).", "r²SCAN relaxation, 128 runs (168 atoms): 109 to 1,569 s each on 16 vCPUs (AMD EPYC, Intel Xeon).", "HSE06 single point, 4 runs (168 atoms): 424 to 1,477 s each on 16 vCPUs (AMD EPYC, Intel Xeon)."]}